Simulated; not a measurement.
{"formula": "TaNbAu", "space_group": "P2_1/m", "property": "Bader charges", "method": {"name": "r²SCAN, with Bader's analysis of the density", "program": "our DFT code", "known_error": "In our tests on over 100 crystals, our DFT code's and VASP's mean charges of an element differed by 0.01 e in the median, and by about 0.3 e at most, in perchlorates, where our DFT code's match a calculation with all the electrons."}, "notes": ["A Bader charge is not an oxidation state: in a salt it's usually smaller, and in an alloy it also counts how the atoms share the space.", "Our own script averages the atoms' charges, and gives any maximum of the density on a bond between two like atoms of a non-metal or metalloid to those atoms.", "Electrons between the atoms, as in an electride, count as an atom's unless the density has a maximum there.", "The values leave out spin–orbit coupling."], "values": {"mean_charges_e": {"Ta": 0.21, "Nb": 0.71, "Au": -0.93}, "mean_basin_volumes_Å3": {"Ta": 17.3, "Nb": 15.5, "Au": 20.1}}, "structure": {"cell": {"a": 2.803, "b": 4.763, "c": 7.949, "beta": 94.43}, "sites": [["Ta", "2e", 0.1901, 0.25, 0.0682], ["Nb", "2e", 0.5069, 0.25, 0.735], ["Au", "2e", 0.9312, 0.25, 0.4015]], "relaxed_in": "r²SCAN", "starting_structure": "a calculated one from the Alexandria database"}, "ground_state": {"method": "r²SCAN", "program": "our DFT code", "energy_above_hull_meV_per_atom": 29, "magnetic_order": "none"}, "run_times": {"this_property": ["Our DFT code, r²SCAN single point with Bader charges (6 atoms, 840 k-points): 32 s on 4 vCPUs (AMD EPYC)."]}}